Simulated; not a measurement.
{"series": "A molecule breaks one of a surface atom's bonds (the proton's relay: H₂O; the surface: 4H-SiC(0001), with one OH on each top Si atom; the site: 1; the bond: to *C (a back bond); the atom's end groups: (OH); the atom's bonds to the solid: 3)", "what_changes": "the etchant", "about": "These values are gathered from the members' own records, and the series may have further members that aren't given here. A pair of members is compared in the methods that have both. The methods disagree on it if two put it in opposite orders, each by more than any stated margin, and it's otherwise too close to tell if one is within that margin. Signs are counted likewise. A percentage is null where the mean size is within the margin. Agreement between methods doesn't show that they're right.", "quantities": [{"quantity": "the adsorption energy, in eV", "methods_and_checks": ["Plane-wave PAW DFT on slabs in VASP 6.6.1, with no zero-point terms. A learned potential proposed the structures, r²SCAN+rVV10 converged them, and any other method is a single point on those. Where 17 saddles from the same search were set against experiments, mostly for small molecules on silicon and metals, r²SCAN+rVV10's energy from the gas was off by 0.38 eV on average (70% of their mean size), and too low in 16. Against seven measured activation energies of eliminations from silanes, halodisilanes and germanes in the gas, r²SCAN+rVV10 with zero-point terms was off by 0.18 eV on average (8%), and missed our mark on the changes between like reactions (0.28 eV off, or about 100% of their mean size). On those molecules ωB97M-V (7%) and CCSD(T) (5%) met our marks. The highest step of one atom's removal didn't predict the measured activation energies of eight whole etches of Si and SiO₂, and missed our mark. Three of those, all by halogens or their atoms, had a stage for which no path to a stable product was found, and the other five were off by 0.8 eV on average (about 80%). These checks, and any counts of repeated searches, are from calculations in our DFT code, another code. The quickest 26 of 28 steps that were searched afresh in both codes had the same sort of outcome, though in one a search found only a part of the path. Their r²SCAN+rVV10 barriers and other energies differed by a mean 0.018 eV (under 2%), and by at most 0.05 eV but for two reaction energies (0.13 and 0.28 eV), whose searches probably found different products. The other 2 weren't compared. RPBE has no dispersion term, so can put a state that dispersion binds, as it does a large adsorbed molecule, far too high. The methods' agreement is therefore also counted without it."], "members": [{"member": "HF", "note": "Its own record lists a doubt.", "r²SCAN+rVV10": -1.11, "HSE06-D3(BJ)": -0.95, "rev-vdW-DF2": -0.97, "RPBE": -0.3}, {"member": "H₂O", "note": "Its own record lists a doubt. Its path starts with one bond already parted, for which no saddle was located. Its path starts after some of the surface's atoms have changed their bonds, whose barrier wasn't calculated.", "r²SCAN+rVV10": -1.1, "HSE06-D3(BJ)": -0.98, "rev-vdW-DF2": -1.0, "RPBE": -0.22}], "agreement": {"margin": 0.03, "all methods but RPBE": {"on_each_member's_sign": {"agree": 2, "disagree": 0}, "on_each_pair's_order": {"agree": 0, "disagree": 0, "too_close_to_tell": 1}}, "all methods": {"on_each_member's_sign": {"agree": 2, "disagree": 0}, "on_each_pair's_order": {"agree": 0, "disagree": 0, "too_close_to_tell": 1}}, "HSE06-D3(BJ) against r²SCAN+rVV10": {"on_each_member's_sign": {"agree": 2, "disagree": 0}, "on_each_pair's_order": {"agree": 0, "disagree": 0, "too_close_to_tell": 1}, "mean_difference": 0.14, "mean_absolute_difference_as_percent_of_the_mean_size": 12.7, "mean_absolute_difference_in_changes_between_members_as_percent_of_their_mean_size": null}, "rev-vdW-DF2 against r²SCAN+rVV10": {"on_each_member's_sign": {"agree": 2, "disagree": 0}, "on_each_pair's_order": {"agree": 0, "disagree": 0, "too_close_to_tell": 1}, "mean_difference": 0.12, "mean_absolute_difference_as_percent_of_the_mean_size": 10.9, "mean_absolute_difference_in_changes_between_members_as_percent_of_their_mean_size": null}, "RPBE against r²SCAN+rVV10": {"on_each_member's_sign": {"agree": 2, "disagree": 0}, "on_each_pair's_order": {"agree": 0, "disagree": 0, "too_close_to_tell": 1}, "mean_difference": 0.845, "mean_absolute_difference_as_percent_of_the_mean_size": 76.5, "mean_absolute_difference_in_changes_between_members_as_percent_of_their_mean_size": null}}}, {"quantity": "the reaction energy, in eV", "methods_and_checks": ["Plane-wave PAW DFT on slabs in VASP 6.6.1, with no zero-point terms. A learned potential proposed the structures, r²SCAN+rVV10 converged them, and any other method is a single point on those. Where 17 saddles from the same search were set against experiments, mostly for small molecules on silicon and metals, r²SCAN+rVV10's energy from the gas was off by 0.38 eV on average (70% of their mean size), and too low in 16. Against seven measured activation energies of eliminations from silanes, halodisilanes and germanes in the gas, r²SCAN+rVV10 with zero-point terms was off by 0.18 eV on average (8%), and missed our mark on the changes between like reactions (0.28 eV off, or about 100% of their mean size). On those molecules ωB97M-V (7%) and CCSD(T) (5%) met our marks. The highest step of one atom's removal didn't predict the measured activation energies of eight whole etches of Si and SiO₂, and missed our mark. Three of those, all by halogens or their atoms, had a stage for which no path to a stable product was found, and the other five were off by 0.8 eV on average (about 80%). These checks, and any counts of repeated searches, are from calculations in our DFT code, another code. The quickest 26 of 28 steps that were searched afresh in both codes had the same sort of outcome, though in one a search found only a part of the path. Their r²SCAN+rVV10 barriers and other energies differed by a mean 0.018 eV (under 2%), and by at most 0.05 eV but for two reaction energies (0.13 and 0.28 eV), whose searches probably found different products. The other 2 weren't compared. RPBE has no dispersion term, so can put a state that dispersion binds, as it does a large adsorbed molecule, far too high. The methods' agreement is therefore also counted without it."], "members": [{"member": "HF", "note": "Its own record lists a doubt. It's to the lowest product found, which is at another bond or site than the path. The path's own is +1.54 eV in r²SCAN+rVV10.", "r²SCAN+rVV10": 1.32, "HSE06-D3(BJ)": 1.55, "rev-vdW-DF2": 1.48, "RPBE": 2.23}, {"member": "H₂O", "note": "Its own record lists a doubt. Its path starts after some of the surface's atoms have changed their bonds, whose barrier wasn't calculated. It's to the lowest product found, which is at another bond or site than the path. The path's own is +1.94 eV in r²SCAN+rVV10.", "r²SCAN+rVV10": 1.67, "HSE06-D3(BJ)": 1.81, "rev-vdW-DF2": 1.77, "RPBE": 2.7}], "agreement": {"margin": 0.03, "all methods but RPBE": {"on_each_member's_sign": {"agree": 2, "disagree": 0}, "on_each_pair's_order": {"agree": 1, "disagree": 0}}, "all methods": {"on_each_member's_sign": {"agree": 2, "disagree": 0}, "on_each_pair's_order": {"agree": 1, "disagree": 0}}, "HSE06-D3(BJ) against r²SCAN+rVV10": {"on_each_member's_sign": {"agree": 2, "disagree": 0}, "on_each_pair's_order": {"agree": 1, "disagree": 0}, "mean_difference": 0.185, "mean_absolute_difference_as_percent_of_the_mean_size": 12.4, "mean_absolute_difference_in_changes_between_members_as_percent_of_their_mean_size": 25.7}, "rev-vdW-DF2 against r²SCAN+rVV10": {"on_each_member's_sign": {"agree": 2, "disagree": 0}, "on_each_pair's_order": {"agree": 1, "disagree": 0}, "mean_difference": 0.13, "mean_absolute_difference_as_percent_of_the_mean_size": 8.7, "mean_absolute_difference_in_changes_between_members_as_percent_of_their_mean_size": 17.1}, "RPBE against r²SCAN+rVV10": {"on_each_member's_sign": {"agree": 2, "disagree": 0}, "on_each_pair's_order": {"agree": 1, "disagree": 0}, "mean_difference": 0.97, "mean_absolute_difference_as_percent_of_the_mean_size": 64.9, "mean_absolute_difference_in_changes_between_members_as_percent_of_their_mean_size": 34.3}}}]}